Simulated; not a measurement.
{"formula": "Pb2In3PaSe6", "space_group": "C2/m", "property": "relaxed structure and formation energy", "method": {"name": "r²SCAN+rVV10", "program": "dft", "known_error": "On compounds of Pa to Cm in our tests, with or without rVV10, it missed over 50 measured formation enthalpies by 0.07 to 0.08 eV per atom and 147 volumes by 2.2% on average. Its competing phases and elements may have used any of our builds. Put on one zero, their energies agreed within 0.13 meV per atom in nine of ten, but about one magnetic run in fifty ended in another state."}, "notes": ["A learned potential took the relaxation's first steps, and DFT finished it. No distortion of lower symmetry was looked for, except any that an order of spins or orbitals brings, so the crystal may be unstable against one.", "The values with spin–orbit coupling rest on a further run, with no atom moved. All the others leave it out. With Pa to Cm we haven't tested the coupling's effect on the formation energy against measurement, and it can differ much between functionals and between programs.", "The hull is built from a list of measured and predicted phases of these elements, in the same method. Most of those were relaxed by a learned potential and then loosely by DFT, which in a few left the potential's cell as it was.", "In our tests the cohesive energies of Th to Cm missed by up to 1 eV per atom.", "Without spin–orbit coupling, which lowers free atoms of Tl, Pb, Bi and Po, the cohesive energy is too high.", "A label such as In1 counts that element's sites, in the structure's order.", "Our list of phases has no other structure of this formula, so none was compared.", "Few compounds of Pa have been made, so a missing competing phase is likelier than usual.", "Protactinium has no stable isotope, so this crystal is radioactive.", "With spin–orbit coupling a gap in r²SCAN+rVV10 is usually too narrow, so it needn't be nearer the real one than the gap without."], "caution": "Some of these results are doubtful; see the notes after them.", "structure": {"cell": {"a": 7.471, "b": 12.769, "c": 7.799, "beta": 107.89}, "sites": [["Pb", "4g", 0, 0.1667, 0], ["In", "2c", 0, 0, 0.5], ["In", "4h", 0, 0.3315, 0.5], ["Pa", "2b", 0, 0.5, 0], ["Se", "4i", 0.275, 0, 0.2315], ["Se", "8j", 0.2238, 0.3477, 0.2181]], "relaxed_in": "r²SCAN+rVV10", "before_relaxation": {"source": "a calculated one from the Alexandria database", "space_group": "C2/m", "cell": {"a": 7.548, "b": 12.965, "c": 7.907, "beta": 108.09}, "sites": [["Pb", "4g", 0, 0.1671, 0], ["In", "2c", 0, 0, 0.5], ["In", "4h", 0, 0.3328, 0.5], ["Pa", "2b", 0, 0.5, 0], ["Se", "4i", 0.274, 0, 0.2261], ["Se", "8j", 0.223, 0.3486, 0.2165]]}}, "values": {"formation_energy_eV_per_atom": -0.809, "energy_above_hull_meV_per_atom": 41, "cohesive_energy_eV_per_atom": 3.91, "band_gap_eV": 1.0, "gap_is_direct": false, "least_direct_gap_eV": 1.02, "density_g_per_cm3": 6.87, "volume_Å3_per_atom": 29.5, "magnetic_order": "none", "formation_energy_with_spin_orbit_eV_per_atom": -0.777, "band_gap_with_spin_orbit_eV": 0.89, "least_direct_gap_with_spin_orbit_eV": 0.9, "dimensions_of_bonding": 3, "is_polar": false, "nearest_neighbours_Å": {"Pa–Se": 2.78, "Pb–Se": 3.05, "In–Se": 3.11}, "neighbours": {"Pb": "6 Se (2 at 3.05, 2 at 3.06 and 2 at 3.12 Å) [PbSe₆ octahedron, angles 81 to 95°]", "In1": "6 Se (4 at 3.18 and 2 at 3.35 Å) [InSe₆ octahedron, angles 76 to 104°]", "In2": "6 Se (2 at 3.11, 2 at 3.15 and 2 at 3.40 Å) [InSe₆ octahedron, angles 77 to 99°]", "Pa": "6 Se (4 at 2.78 and 2 at 2.82 Å) [PaSe₆ octahedron]", "Se1": "1 Pa at 2.82 Å, 3 In (2 at 3.11 and 1 at 3.35 Å) and 2 Pb at 3.12 Å", "Se2": "1 Pa at 2.78 Å, 2 Pb at 3.05 and 3.06 Å and 3 In (1 at 3.15, 1 at 3.18 and 1 at 3.40 Å)"}, "lowest_mixture_of_other_formulas": [{"formula": "InSe", "space_group": "R3m", "share_of_atoms": 0.333, "formation_energy_eV_per_atom": -0.654, "structure_is_from": "the Materials Project"}, {"formula": "PbSe", "space_group": "Fm-3m", "share_of_atoms": 0.333, "formation_energy_eV_per_atom": -0.669, "structure_is_from": "the Materials Project"}, {"formula": "PaSe2", "space_group": "Pnma", "share_of_atoms": 0.25, "formation_energy_eV_per_atom": -1.637, "structure_is_by_analogy": true}, {"formula": "In", "share_of_atoms": 0.083}], "energy_above_that_mixture_meV_per_atom": 41}, "notes_on_the_results": {"notes": ["Through its 6 Se, Pb shares edges with 3 Pb, 6 In and 3 Pa, and corners with 6 In. Through its 6 Se, each In shares edges with 4 Pb, 6 In and 2 Pa, and corners with 4 Pb and 2 Pa. Through its 6 Se, Pa shares edges with 6 Pb and 6 In, and corners with 6 In.", "The formation energy is relative to fcc Pb, fcc In, tetragonal Pa and trigonal Se.", "No moments survive from a start with parallel spins.", "The band gap is indirect, from the zone-boundary point k = (0, 0, 0.5) to the zone-boundary point k = (0.5, 0.5, −0.5). The least direct gap lies at the zone-boundary point k = (0, 1, 0). Here k is in the reciprocal axes of the conventional cell.", "Spin–orbit coupling changes the gap by at most a third, and on average narrows the direct gaps by under a third of the least one, so the bands are taken not to be inverted by it.", "Spin–orbit coupling narrows the gap in r²SCAN+rVV10 little, if at all. In our tests on such compounds of Pb, Bi or Po, that gap was typically 20 to 30% narrower than HSE06's, which may itself be too wide."]}, "run_times": {"relaxation_and_ground_state": ["The learned potential PET-MAD, first guess at the structure, which DFT may not use (12 atoms): 15 s on 4 vCPUs (AMD EPYC).", "r²SCAN+rVV10 single point, 2 runs (12 atoms, 3×3×3 k-mesh): 9 s and 28 s (spin-polarised) on 4 vCPUs.", "r²SCAN+rVV10 relaxation, 2 runs (12 atoms): 14 s (3×3×3 k-mesh, 7 steps) and 19 s (5×5×5 k-mesh, 2 steps) on 16 vCPUs (Intel Xeon).", "r²SCAN+rVV10 single point with band energies, 2 runs (12 atoms, 3×3×3 k-mesh): 12 s (bands at 43 k-points) and 16 s (bands at 70 k-points) on 16 vCPUs (Intel Xeon).", "r²SCAN+rVV10 single point with band energies (12 atoms, 3×3×3 k-mesh, bands at 15 k-points): 13 s on 4 vCPUs (AMD EPYC).", "r²SCAN+rVV10+SOC single point with band energies, 2 runs (12 atoms, 3×3×3 k-mesh): 9 s (with a search for the band edges over many further k-points) and 32 s (bands at 10 k-points) on 16 vCPUs.", "Together these used 32 vCPU-minutes."]}}